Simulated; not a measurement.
{"formula": "Ga4Sb3As", "space_group": "I-42m", "property": "point defect", "of": {"defect": "Si on Ga's site"}, "method": {"name": "HSE06 supercell at one k-point, with the atoms held where r²SCAN+rVV10 left them after a search in PBEsol, and corrected for its size", "program": "VASP 6.6.1, with our DFT code for the band gap and the permittivities, and pydefect 0.10.1 for the correction", "known_error": "Twenty donors' levels were 0.13 eV from measured ones on average, but the eight deeper than 0.1 eV were 0.3 off and the worst 1.2."}, "notes": ["Charges from +1 to −3 were calculated, in a supercell of 48 atoms whose images lie 11.2 Å apart. There, at one mean-value k-point, away from Γ, VASP relaxed 16 defect structures with PBEsol, and then, with r²SCAN+rVV10, the best at each charge that the defect held. A relaxation stops, often at its first step in the second functional, once it is predicted to gain under 4 meV more in the first or 8 meV in the second, and that gain is counted. One that runs out of steps may have up to 50 meV left. The size correction (after Kumagai and Oba) uses a static permittivity of 14.6, from our DFT code's perturbation theory with r²SCAN. That functional gives this crystal a direct gap of only 0.52 eV, so the permittivity is a rough one, from a coarse k-mesh that avoids the points of high symmetry.", "Only the nearest neighbours are listed, so longer bonds may be left out.", "A shallow level's depth isn't the hybrid's own, since the model takes its mass and permittivity from the study in r²SCAN.", "The remaining notes are on the crystal's structure and ground state.", "Without spin–orbit coupling, a narrow gap in r²SCAN+rVV10 of a compound of Sb, Te, Hg or Tl can be too wide as well as too narrow.", "With spin–orbit coupling a gap in r²SCAN+rVV10 is usually too narrow, so it needn't be nearer the real one than the gap without."], "values": {"host_band_gap_eV": 0.87, "stable_charges": [1, 0], "transition_levels": [{"charges": "+1/0", "above_valence_band_eV": 0.87, "below_conduction_band_eV": 0.0, "kind": "shallow donor"}]}, "structure": {"cell": {"a": 5.991, "c": 11.97}, "sites": [["Ga", "8i", 0.2371, 0.2371, 0.3794], ["Sb", "2a", 0, 0, 0], ["Sb", "4d", 0, 0.5, 0.25], ["As", "2b", 0, 0, 0.5]], "relaxed_in": "r²SCAN+rVV10", "starting_structure": "a calculated one from the Open Quantum Materials Database"}, "ground_state": {"method": "r²SCAN+rVV10", "program": "our DFT code", "energy_above_hull_meV_per_atom": 15, "magnetic_order": "none"}, "notes_on_the_results": {"notes": ["VASP then ran HSE06 on two of the defect's structures and on the perfect cell, with the atoms held. Those are the states that were stable in r²SCAN or might become so, and the hybrid hasn't tested any other charge. The valence-band top is the perfect cell's highest level, moved by r²SCAN's step from its k-point to the true top, and the gap of 0.9 eV is HSE06's by our DFT code. These values leave out spin–orbit coupling, which narrows the ground state's gap by 0.19 eV.", "As the Fermi level rises through the gap, the defect's charge goes from +1 to 0. (+1/0) is shallow: no deeper state of its electron was found, and a hydrogen-like model with a calculated band mass of 0.064 free-electron masses binds it by under 0.01 eV. No negative state was found to be stable in the gap.", "Counting from the valence-band top, the study from r²SCAN+rVV10's energies, in the same gap, has (+1/0) shallow, under 0.01 eV from the conduction-band bottom by a hydrogen-like model.", "At a charge of +1, it has 1 As at 2.42 Å and 3 Sb at 2.60 Å, where Ga had 1 As at 2.47 Å and 3 Sb at 2.63 to 2.65 Å."]}, "run_times": {"this_property": ["Our DFT code, r²SCAN single point, 2 runs (8 atoms): 8 s (75 k-points) and 8 s (200 k-points) on 4 vCPUs (Intel Xeon 6975P-C).", "Our DFT code, r²SCAN single point with band energies, 3 runs (8 atoms): from 7 s (147 k-points, bands at 3 k-points) to 19 s (147 k-points, bands at 70 k-points) on 4 vCPUs, summing to 34 s.", "Our DFT code, HSE06 single point with band energies (8 atoms, 75 k-points, bands at 1 k-point): 43 s on 16 vCPUs (AMD EPYC).", "Our DFT code, r²SCAN DFPT permittivity and Born charges with their ground state (8 atoms, 75 k-points): 12 min on 4 vCPUs (AMD EPYC).", "Our DFT code, r²SCAN DFPT Γ-point phonons with their ground state (8 atoms, 75 k-points): 5.8 min on 16 vCPUs (AMD EPYC).", "pydefect, finite-size charge corrections, 18 runs: 2 to 3 s each on 4 vCPUs (AMD EPYC), summing to 37 s.", "Its runs, timed or not, include those on the perfect crystal, and the semilocal search for the defect's structures."]}}